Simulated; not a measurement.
{"material": "amorphous SiO₂/largely crystalline HfO₂ with an oxide layer of 75% Zr and 25% P", "family": "dipole layers between amorphous silica and largely crystalline hafnia", "design": {"dopant": "P", "codopant": "Zr", "share": 75}, "added_cations_1e14_per_cm2": {"P": 1.81, "Zr": 5.44}, "method": "Learned potentials made this structure. NEP89 quenched the two films, and PET-MAD relaxed them, and then, with every mass set to 25 u, melted the middle of the stack at 5000 K, held it at 3200 K for 4.5 ps, cooled it to 1400 K in 9 ps and then to 100 K, and relaxed it. r²SCAN at 500 eV (PAW, Γ point, dipole correction) then relaxed it for up to 12 steps, towards 0.12 eV/Å. Atoms tagged 0 stayed where the potentials put them, and those tagged 2 moved as one body. The undoped stacks' and crystalline oxides' values were calculated beforehand in the DFT code, with the same PAW files. A threshold shift is the vacuum step of a blank, which is the same stack with a layer of HfO₂, less this stack's. In trials with P alone, no chain of bonds joined the silica to the hafnia in 3 of 16 cells. The shift of such a cell is that of two separate faces with the oxide between them, and not of a bonded gate stack.", "check_against_measurements": "This method missed its check: for six elements, differences between mean shifts were 0.32 V off, where 0.25 was allowed and predicting no change gives 0.44. That supports a large change's direction, and not its size. The other quantities are unchecked. No measured shift was compared for P. No measured shift was compared for Zr.", "limits": "There is no silicon channel, gate metal or fixed charge, and the layer was put at the interface by hand. The potentials have no explicit long-range electrostatics. PET-MAD's energies favour large dipoles more than r²SCAN's do, so it probably exaggerates differences between layers. The slab's free faces can set its gap. The melt's height is fixed by an assumed volume for each oxide, which the added thickness mostly repeats.", "note": "This is one small glass. Its step scatters from glass to glass by 0.6 to 1.2 V, depending on the layer, so only the mean of many is a prediction. A state's shares are as the DFT code divides it among the atoms, and another division would give other shares.", "zero_of_the_shifts": "The blank only adds HfO₂ to HfO₂, which should shift nothing, yet its vacuum step lies 0.26 ± 0.05 V from that of the stack with no layer, for an unknown cause. So the zero of these shifts is unsure by about that much, and those from the blank were mostly more negative than the measured ones. This layer's mean shift is negative from the blank and positive from the stack with no layer, so the calculation doesn't show which way it moves a threshold.", "threshold_shift_of_all_cells_V": {"mean": -0.114, "standard_error": 0.075, "cells": 125, "mean_from_the_stack_with_no_layer": 0.138}, "r2SCAN": {"vacuum_step_hafnia_less_silica_eV": -1.512, "slab_gap_eV": 4.039, "highest_filled_state_shares": {"O": 0.95, "Si": 0.0, "Hf": 0.03, "P": 0.0, "Zr": 0.02}, "lowest_empty_state_shares": {"O": 0.4, "Si": 0.0, "Hf": 0.6, "P": 0.0, "Zr": 0.0}, "threshold_shift_V": 0.13, "largest_force_left_eV_per_angstrom": 0.091, "dopants": {"P": {"effective_coordination_number": 3.97, "oxygen_bond_angstrom": 1.543, "share_of_its_oxygens_on_Si": 0.12, "share_of_its_oxygens_on_Hf": 0.25}, "Zr": {"effective_coordination_number": 4.89, "oxygen_bond_angstrom": 2.06, "share_of_its_oxygens_on_Si": 0.0, "share_of_its_oxygens_on_Hf": 0.58}}, "Si_O_Si_bridges": 47, "oxygens_on_one_Si": 2, "O_O_bonds": 0}, "structure_from_the_learned_potentials": {"cell_angstrom": [10.5, 10.5, 30.0], "elements": "O O O O O O O O Si O Si O O O Si O Si O O Si O Si O O Si Si Si O O O Si O O O Si O Si O O O Si O O O O O O O O Si Si Si Si O Si O O O O Si O O Si O Si O Si O O O Si Si Hf O O Hf Hf O O O O Hf O O O O O Hf O Hf O O O O Hf O O Hf O Hf O Hf O O O O O O Hf O O O O Hf Hf Hf O Hf O O Hf O O O Hf O Hf O O O Hf Hf O O Hf O Hf O O O Hf O Hf O P O O O O Zr O Zr O O O P O O O Zr O Zr Zr O O O O Zr O", "tags": "0010101011011011001010000001111001010101011010001010001011110011101010112121222212122121111211212112121222112222121121221121221221221121111212111111111111111111111111111", "positions_angstrom": [[5.346, 7.885, 5.735], [6.791, 5.822, 6.136], [8.818, 10.144, 10.38], [0.037, 2.566, 6.951], [6.433, 6.297, 12.171], [3.437, 4.273, 8.37], [8.875, 5.37, 12.257], [1.665, 0.792, 5.983], [3.649, 8.933, 11.43], [7.271, 1.727, 10.607], [1.586, 2.216, 6.745], [7.309, 4.84, 10.199], [0.658, 0.688, 11.237], [2.336, 8.826, 7.482], [8.304, 0.97, 9.599], [1.594, 3.088, 10.118], [7.77, 0.373, 6.584], [4.191, 5.452, 6.112], [6.968, 3.577, 12.501], [1.474, 7.513, 7.958], [5.308, 1.584, 12.352], [8.383, 5.905, 6.405], [7.542, 0.557, 8.18], [5.347, 9.317, 7.932], [9.937, 8.491, 6.195], [5.214, 8.133, 9.046], [2.143, 9.734, 6.12], [1.783, 7.205, 17.088], [4.907, 8.474, 12.32], [3.895, 8.492, 9.892], [10.08, 9.943, 11.397], [5.153, 6.782, 8.131], [8.458, 3.424, 8.271], [2.854, 2.392, 12.603], [2.932, 2.97, 9.185], [3.409, 0.034, 11.485], [5.375, 6.476, 6.534], [7.418, 8.808, 12.564], [8.534, 5.994, 8.03], [2.385, 8.079, 11.931], [9.028, 3.075, 6.773], [7.611, 0.966, 13.195], [9.934, 4.936, 9.894], [8.937, 9.77, 6.285], [3.599, 6.011, 18.424], [9.098, 7.178, 5.659], [3.725, 9.862, 5.68], [1.899, 6.135, 7.178], [9.699, 1.85, 9.576], [8.52, 4.809, 9.141], [6.338, 7.892, 11.822], [2.922, 4.879, 6.939], [5.168, 9.394, 6.303], [10.449, 7.977, 7.65], [8.152, 9.928, 13.5], [0.84, 8.941, 5.416], [6.392, 8.039, 10.176], [10.337, 3.256, 11.834], [0.038, 8.446, 11.032], [0.347, 2.197, 10.677], [6.382, 10.398, 5.87], [2.355, 1.893, 8.132], [1.225, 7.366, 11.057], [4.03, 2.332, 10.191], [6.86, 1.966, 12.163], [8.192, 1.866, 6.076], [3.897, 1.561, 11.624], [2.261, 3.598, 6.148], [1.638, 7.128, 9.512], [8.988, 4.465, 5.921], [10.207, 4.858, 11.496], [7.357, 5.017, 11.824], [3.968, 2.448, 24.158], [9.293, 4.31, 20.357], [2.679, 4.201, 24.528], [8.368, 9.505, 20.442], [1.302, 4.2, 23.059], [0.18, 9.45, 22.762], [7.96, 5.943, 22.568], [7.954, 9.445, 22.567], [1.612, 0.838, 17.315], [3.964, 9.448, 24.159], [9.835, 2.718, 15.655], [5.433, 5.949, 22.761], [5.118, 7.698, 24.58], [4.058, 4.352, 20.489], [2.706, 9.448, 22.576], [5.758, 7.794, 19.059], [9.264, 7.544, 20.018], [0.338, 4.139, 19.056], [6.931, 2.623, 18.857], [7.924, 7.697, 24.52], [4.318, 2.364, 19.043], [4.151, 7.469, 20.485], [1.301, 7.701, 23.06], [9.638, 4.715, 17.458], [2.673, 0.698, 24.53], [3.03, 9.26, 20.447], [0.996, 6.015, 19.248], [3.97, 5.948, 24.156], [9.412, 0.696, 20.652], [6.553, 4.2, 23.054], [3.052, 2.293, 15.111], [10.365, 7.701, 24.584], [5.12, 4.199, 24.581], [2.676, 7.701, 24.532], [4.081, 0.568, 20.629], [1.647, 7.717, 21.021], [9.213, 9.448, 24.151], [2.71, 5.952, 22.575], [0.182, 2.451, 22.762], [5.429, 9.451, 22.764], [1.539, 4.149, 20.943], [9.215, 2.45, 24.152], [5.459, 4.109, 19.046], [0.561, 0.688, 19.008], [5.116, 0.7, 24.583], [2.966, 2.456, 20.552], [7.923, 0.701, 24.516], [10.363, 0.699, 24.58], [0.29, 7.819, 18.534], [6.868, 0.752, 20.856], [7.926, 4.202, 24.529], [6.65, 5.83, 18.963], [6.546, 0.7, 23.051], [7.957, 2.457, 22.568], [8.096, 9.317, 17.01], [0.185, 5.951, 22.767], [10.367, 4.198, 24.582], [1.578, 0.806, 20.82], [1.3, 0.7, 23.058], [9.214, 5.947, 24.154], [6.793, 7.763, 17.224], [4.71, 3.884, 17.14], [6.549, 7.7, 23.05], [6.848, 7.729, 20.856], [2.709, 5.993, 20.471], [4.445, 9.296, 18.87], [7.733, 0.804, 16.988], [2.708, 2.446, 22.577], [8.024, 5.908, 20.507], [5.43, 2.451, 22.763], [8.208, 2.387, 20.453], [6.808, 4.158, 20.939], [2.974, 3.238, 13.917], [9.52, 5.722, 14.971], [1.764, 2.666, 18.91], [1.909, 4.691, 16.981], [7.183, 4.166, 16.386], [8.377, 2.623, 17.031], [1.737, 4.117, 14.042], [8.114, 6.094, 16.324], [9.425, 7.66, 17.049], [6.591, 6.227, 15.056], [1.563, 9.323, 19.043], [2.759, 6.034, 17.101], [4.275, 4.054, 13.844], [9.68, 9.968, 12.956], [9.585, 9.716, 18.557], [5.45, 0.6, 19.051], [0.883, 5.939, 11.763], [3.209, 1.998, 17.148], [0.272, 4.398, 15.549], [4.691, 0.781, 17.184], [6.994, 9.526, 18.956], [8.118, 9.468, 15.026], [3.748, 6.11, 15.938], [5.322, 4.83, 15.455], [9.632, 2.317, 18.726]]}, "structure_after_r2SCAN": {"cell_angstrom": [10.5, 10.5, 30.0], "elements": "O O O O O O O O Si O Si O O O Si O Si O O Si O Si O O Si Si Si O O O Si O O O Si O Si O O O Si O O O O O O O O Si Si Si Si O Si O O O O Si O O Si O Si O Si O O O Si Si Hf O O Hf Hf O O O O Hf O O O O O Hf O Hf O O O O Hf O O Hf O Hf O Hf O O O O O O Hf O O O O Hf Hf Hf O Hf O O Hf O O O Hf O Hf O O O Hf Hf O O Hf O Hf O O O Hf O Hf O P O O O O Zr O Zr O O O P O O O Zr O Zr Zr O O O O Zr O", "tags": "0010101011011011001010000001111001010101011010001010001011110011101010112121222212122121111211212112121222112222121121221121221221221121111212111111111111111111111111111", "positions_angstrom": [[5.346, 7.885, 5.735], [6.791, 5.822, 6.136], [8.814, 10.162, 10.385], [0.037, 2.566, 6.951], [6.408, 6.274, 12.162], [3.437, 4.273, 8.37], [8.858, 5.379, 12.245], [1.665, 0.792, 5.983], [3.662, 8.939, 11.443], [7.208, 1.717, 10.58], [1.586, 2.216, 6.745], [7.304, 4.828, 10.191], [0.662, 0.715, 11.219], [2.336, 8.826, 7.482], [8.285, 0.98, 9.603], [1.58, 3.11, 10.096], [7.77, 0.373, 6.584], [4.191, 5.452, 6.112], [6.976, 3.564, 12.494], [1.474, 7.513, 7.958], [5.275, 1.619, 12.379], [8.383, 5.905, 6.405], [7.542, 0.557, 8.18], [5.347, 9.317, 7.932], [9.937, 8.491, 6.195], [5.214, 8.133, 9.046], [2.143, 9.734, 6.12], [1.724, 7.374, 16.986], [4.932, 8.482, 12.316], [3.908, 8.523, 9.898], [10.092, 9.966, 11.38], [5.153, 6.782, 8.131], [8.458, 3.424, 8.271], [2.819, 2.431, 12.594], [2.932, 2.97, 9.185], [3.395, 0.036, 11.537], [5.375, 6.476, 6.534], [7.459, 8.759, 12.531], [8.534, 5.994, 8.03], [2.411, 8.058, 11.928], [9.028, 3.075, 6.773], [7.587, 0.938, 13.136], [9.928, 4.948, 9.895], [8.937, 9.77, 6.285], [3.568, 6.255, 18.331], [9.098, 7.178, 5.659], [3.725, 9.862, 5.68], [1.899, 6.135, 7.178], [9.662, 1.884, 9.608], [8.52, 4.809, 9.141], [6.345, 7.872, 11.807], [2.922, 4.879, 6.939], [5.168, 9.394, 6.303], [10.449, 7.977, 7.65], [8.149, 9.917, 13.452], [0.84, 8.941, 5.416], [6.398, 8.021, 10.165], [10.342, 3.283, 11.838], [0.075, 8.483, 11.005], [0.338, 2.226, 10.677], [6.382, 10.398, 5.87], [2.355, 1.893, 8.132], [1.237, 7.379, 11.051], [4.007, 2.315, 10.2], [6.828, 1.962, 12.142], [8.192, 1.866, 6.076], [3.867, 1.569, 11.646], [2.261, 3.598, 6.148], [1.652, 7.128, 9.51], [8.988, 4.465, 5.921], [10.197, 4.878, 11.494], [7.346, 5.004, 11.813], [4.029, 2.602, 24.107], [9.318, 4.468, 20.297], [2.74, 4.356, 24.477], [8.401, 9.654, 20.39], [1.363, 4.354, 23.007], [0.241, 9.605, 22.71], [8.021, 6.098, 22.516], [8.015, 9.599, 22.516], [1.674, 0.963, 17.286], [4.025, 9.602, 24.107], [9.826, 2.903, 15.588], [5.494, 6.103, 22.709], [5.18, 7.852, 24.528], [4.096, 4.536, 20.386], [2.767, 9.603, 22.524], [5.769, 7.948, 19.007], [9.29, 7.702, 19.983], [0.364, 4.299, 18.991], [6.966, 2.747, 18.812], [7.985, 7.851, 24.468], [4.368, 2.518, 19.019], [4.184, 7.622, 20.438], [1.362, 7.855, 23.008], [9.616, 4.851, 17.416], [2.734, 0.853, 24.478], [3.063, 9.42, 20.402], [0.997, 6.182, 19.197], [4.031, 6.102, 24.105], [9.442, 0.836, 20.609], [6.614, 4.354, 23.002], [3.04, 2.435, 15.097], [10.426, 7.855, 24.532], [5.181, 4.353, 24.529], [2.737, 7.856, 24.48], [4.111, 0.731, 20.602], [1.691, 7.868, 20.976], [9.274, 9.602, 24.099], [2.771, 6.106, 22.523], [0.243, 2.605, 22.711], [5.49, 9.605, 22.712], [1.576, 4.308, 20.885], [9.276, 2.604, 24.1], [5.515, 4.245, 18.976], [0.597, 0.831, 18.95], [5.177, 0.854, 24.531], [2.993, 2.63, 20.496], [7.984, 0.855, 24.464], [10.424, 0.854, 24.528], [0.294, 7.979, 18.468], [6.911, 0.902, 20.808], [7.987, 4.356, 24.477], [6.697, 5.98, 18.885], [6.607, 0.854, 22.999], [8.018, 2.612, 22.516], [8.083, 9.449, 16.964], [0.246, 6.106, 22.716], [10.428, 4.352, 24.53], [1.61, 0.98, 20.763], [1.36, 0.854, 23.006], [9.275, 6.102, 24.102], [6.741, 7.923, 17.164], [4.65, 4.057, 17.104], [6.61, 7.854, 22.998], [6.875, 7.871, 20.806], [2.737, 6.16, 20.403], [4.468, 9.461, 18.844], [7.826, 0.952, 16.913], [2.769, 2.6, 22.525], [8.053, 6.062, 20.454], [5.491, 2.605, 22.711], [8.257, 2.533, 20.404], [6.839, 4.311, 20.88], [2.933, 3.332, 13.871], [9.442, 5.87, 14.948], [1.806, 2.842, 18.842], [1.867, 4.875, 16.939], [7.125, 4.292, 16.381], [8.393, 2.786, 16.983], [1.684, 4.195, 13.979], [8.052, 6.232, 16.311], [9.369, 7.78, 17.045], [6.533, 6.336, 15.025], [1.576, 9.465, 19.022], [2.719, 6.217, 17.019], [4.218, 4.172, 13.766], [9.684, 9.974, 12.938], [9.615, 9.87, 18.492], [5.482, 0.754, 19.036], [0.863, 5.966, 11.764], [3.251, 2.145, 17.118], [0.246, 4.584, 15.494], [4.763, 0.958, 17.156], [7.019, 9.673, 18.903], [8.075, 9.496, 14.986], [3.686, 6.252, 15.836], [5.257, 4.955, 15.388], [9.669, 2.462, 18.686]]}, "run_times": ["melt and quench of 2 cells with the learned potential PET-MAD, 64 runs (169 atoms): 2,249 to 5,240 s each on 4 vCPUs (AMD EPYC, Intel Xeon).", "r²SCAN relaxation, 126 runs (169 atoms): 118 to 813 s each on 16 vCPUs (AMD EPYC, Intel Xeon).", "HSE06 single point, 3 runs (169 atoms): 500 to 731 s each on 16 vCPUs (AMD EPYC)."]}